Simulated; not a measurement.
{"step": "Si2H6* → 2 SiH3*", "covered_by": "F*, 8 in the cell, or 7.8 a nm²", "face": "Ir(111)", "about": "Part of a network of reactions for the thermal atomic layer deposition of Ir on itself. The slab was cut from the crystal at rev-vdW-DF2's lattice (a = 3.859 Å), and is 11.1 Å thick, with its lowest 67% of atoms held. In rev-vdW-DF2's tests of this slab with Cl, CO and an adatom, a finer k-mesh than the energies' moved an energy of adsorption by up to 0.02 eV (1.0%), a wider cell (where the site was the same) by 0.05 eV (2.3%), and more held layers by 0.06 eV (2.9%), where the percentages are of those energies' mean size.", "method": "Plane-wave PAW DFT in our DFT code. rev-vdW-DF2 made the structures and vibrations, from starts that learned potentials proposed, and r²SCAN+rVV10, optB88-vdW and RPBE are single points on those structures. optB88-vdW is close kin to rev-vdW-DF2, so their agreement shows little. RPBE has no dispersion, so it binds large fragments too weakly, to the slab and to each other. A star marks what is adsorbed. Energies are electronic, with no zero-point energy unless they say so. PET-MAD ran with D3 dispersion. The slab is Ir96, with its lowest 64 atoms held, in a cell of 1.03 nm² by 30 Å, with a dipole correction. Its k-mesh is 2×2 shifted for structures and 3×3 shifted for energies, which are extrapolated from a Gaussian smearing of 0.2 eV. Each energy had a search for lower electronic states. rev-vdW-DF2's also tested for a magnet, and the other methods have spin only where it found one. In a bond or a structure the slab's atoms are marked (s) and the layer's (l), and z is from the slab's highest atom under the layer alone. Atoms count as bonded within 1.22 times the sum of their covalent radii plus 0.1 Å, and hollows of different stacking aren't told apart. Wavenumbers are with the slab held still, so by the reduced mass the stretch of a bond to one of its atoms is too low, by up to about half where that atom is much the lighter. The layer is held still too, so the stretch of a heavy atom's bond to one of its light atoms can be several times too low. The layer's copies are spectators, and whatever the equation names is added to them. Every structure has that same count, which stay whole on the slab but are arranged anew, and its energy is taken against the layer alone, as its own search arranged it, which needn't be the lowest way. What is added can squeeze the spectators into the rest of a small cell, which can cost more than on a wide face at this coverage. Only a metal atom that is added, bare or in a complex, may bond to spectators, and not if one of its ligands is their like. Any other bond to one counts as another species, and so as another step. Whether such a layer would form, or last at a process's temperature, isn't tested here. Each reactant and product is at its lowest found, in a cell of its own with the whole layer. But Si2H6* was sought by landing the free molecule, so a lower form may lie behind a barrier. A path may pass through such a form, and the values still count from the given one.", "the_layer_alone_in_rev-vdW-DF2": {"copies_by_their_bonds": {"F to 1 Ir": 8}}, "search": "The learned potential PET-MAD began 36 scans and 80 guesses with the bonds half made, and refined the lowest.", "known_errors": ["Against 15 barriers of small molecules on Ru, Rh, Ir and NiAl, derived from measurements (three are those of functionals that match molecular beams, one of them RPBE), the mean absolute error was 0.41 eV (46% of the mean size) in rev-vdW-DF2, 0.50 (55%) in r²SCAN+rVV10, 0.35 (39%) in optB88-vdW and 0.16 (18%) in RPBE. On average rev-vdW-DF2 put the 7 from the gas 0.56 eV (77%) too low, the 5 splittings on the surface 0.29 eV (31%) too low and the 3 recombinations 0.28 eV (22%) too high. In rev-vdW-DF2, 29 differences between them of over 0.2 eV (0.87 on average) were 58% off, and 86% had the right sign. So rev-vdW-DF2 missed our pass mark (0.2 eV and 25%, with differences under 50% off and 85% right in sign). RPBE met it. Trends between faces are barely tested. No measured case had a halogen, a precursor or a large ligand, or was on Mo or a silicide.", "That check is of clean faces. Among spectators only two values were checked, water's binding among O on Ru and CO's barrier to burning among O on Rh (with 0.44 of a layer, against the measured 0.5), and the mean absolute error was 0.18 eV (20% of the mean size) in rev-vdW-DF2, 0.33 (37%) in r²SCAN+rVV10, 0.18 (21%) in optB88-vdW and 0.27 (30%) in RPBE. These are too few for a pass.", "A lower arrangement may exist. A fragment that is no step's reactant has seldom had such a start.", "Of 161 random states and tops on covered faces, a search twice as long from another seed found one lower by over 0.1 eV for 29 (18%), by 1.12 eV at most, and only a higher one for 25. It found one for 1 of the 2 that had none.", "In 14 random cases with no spin in the narrower cells, VASP's r²SCAN+rVV10 gave the saddles' heights over their two ends within 0.008 eV of this program's on average (1.0% of their mean size), and 0.04 eV at worst."], "outcome": "Its barrier is unknown, which doesn't show that the step is slow. The search with the potential found no path from these reactants to these products. That may mean that the layer leaves it no room or reacts with it, or only that the search failed.", "notes": ["SiH3* has no energy on this layer, as no state was found in which both stay whole, with no bond between them that would count as another species."], "doubts": ["Some of these results are doubtful; see the notes after them."], "notes_on_the_results": {"doubts": ["In rev-vdW-DF2 4 of 5 starts of Si2H6* didn't stay as they were. The lowest of those became 2 SiH* + 4 H*, 6.87 eV below the given state, which may be short-lived.", "On PET-MAD 51 of 56 starts of Si2H6* broke up, so it may split where it reaches the slab, as most of those starts put it in a ready hole in the layer. Its state is only the lowest that stayed whole."]}, "run_times": ["a search for a fragment's layers with the learned potential PET-MAD (118 atoms): 2,085 s on 16 vCPUs (AMD EPYC).", "anneals by molecular dynamics, and relaxations with a learned potential, and not DFT (104 atoms): 139 s on one shared H100.", "relaxations with a learned potential, and not DFT (104 atoms): 1 s on one shared H100.", "rev-vdW-DF2 relaxation of a slab in our DFT code, 4 runs (104 atoms): 63 to 92 s each on 16 vCPUs (AMD EPYC).", "rev-vdW-DF2 single point on a slab in our DFT code, with a search for lower electronic states (104 atoms): 482 s on 16 vCPUs (AMD EPYC).", "a search for a fragment's poses with the learned potential PET-MAD (104 atoms): 441 s on 16 vCPUs (AMD EPYC).", "a search for a fragment's poses among spectators with the learned potential PET-MAD (112 atoms): 859 s on 16 vCPUs (AMD EPYC).", "a search for a step's saddles with the learned potential PET-MAD (112 atoms): 1,533 s on 16 vCPUs (Intel Xeon)."]}